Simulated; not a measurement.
{"formula": "Sc2Pt4GaAl", "space_group": "P-3m1", "property": "surface energy and work function", "of": {"face": "(1 0 -1 0)", "terminations": ["half a plane of GaAl, with ScPt2 at 1.23 Å beneath it as cut", "half a plane of GaAl, with ScPt2 at 1.23 Å beneath it as cut"]}, "method": {"name": "r²SCAN on a slab", "program": "dft", "known_error": "In our r²SCAN tests, work functions were 0.2 eV too low on average and up to 0.7 (37 faces of 16 crystals), and five elements' mean surface energies within 21% of measurement; compounds' are untested."}, "notes": ["The surface stress is rough: in our test on one face of a metal, it went from 0.8 to 1.9 N/m with the mesh and the thickness.", "The cut leaves half of one plane on each side, and a face that ends in a whole plane can have very different values.", "The slab's two sides end in the same planes, but their atoms may lie differently, so its energy and stress are their means, and any pair of numbers has one for each.", "The slab is bare and stoichiometric. A learned potential (PET-OMat) chose its cut and starting positions, from which r²SCAN relaxed it, with its middle held. A reconstruction may have been missed, and no other thickness was tried.", "The values leave out spin–orbit coupling."], "structure": {"cell": {"a": 4.247, "c": 8.71}, "sites": [["Sc", "2d", "1/3", "2/3", 0.2489], ["Pt", "2d", "1/3", "2/3", 0.5886], ["Pt", "2d", "1/3", "2/3", 0.9096], ["Ga", "1a", 0, 0, 0], ["Al", "1b", 0, 0, 0.5]], "relaxed_in": "r²SCAN", "starting_structure": "a calculated one from the Open Quantum Materials Database", "slab": {"atoms": 48, "thickness_A": 11.0, "surface_cell": {"a": 4.25, "b": 17.42, "gamma": 90.0}}}, "values": {"mean_surface_energy_J_per_m2": 1.67, "work_function_eV": [4.01, 4.05], "mean_tensile_surface_stress_averaged_over_directions_N_per_m": 0.7, "outer_atoms_move_out_from_slab_middle_A": [{"Ga": -0.07, "Al": -0.17}, {"Ga": -0.05, "Al": -0.15}]}, "ground_state": {"method": "r²SCAN", "program": "dft", "energy_above_hull_meV_per_atom": 15, "magnetic_order": "none"}, "notes_on_the_results": {"notes": ["The cut breaks 10.8 Sc–Pt (2.81 to 2.83 Å), 8.1 Pt–Al (2.57 Å), 8.1 Pt–Ga (2.58 Å), 8.1 Sc–Al (3.29 Å), 8.1 Sc–Ga (3.27 Å) and 5.4 Pt–Pt (2.90 to 2.91 Å) bonds per nm², for the two new faces together.", "Another cut of this face gives 1.68 J/m², as the mean of its two sides.", "Another cut of this face gives 1.71 J/m²."]}, "run_times": {"this_property": ["The learned potential PET-OMat, first guess at the structure, which DFT may not use (8 atoms): 6 s on 4 vCPUs (Intel Xeon).", "The learned potential PET-OMat, screening and relaxations of candidate slabs, 4 runs (at most 112 atoms): from 23 s (1 face) to 3.9 min (12 faces) on 16 vCPUs, summing to 6.2 min.", "r²SCAN relaxation in a fixed cell, 7 runs (cell with vacuum): from 23 s (16 atoms, 81 k-points, 4 steps) to 3.4 min (48 atoms, 25 k-points, 5 steps) on 16 vCPUs, summing to 12 min.", "r²SCAN single point, 13 runs: from 10 s (16 atoms, 169 k-points, cell with vacuum) to 3.2 min (48 atoms, 52 k-points, cell with vacuum) on 16 vCPUs, summing to 16 min.", "r²SCAN single point (8 atoms, 1,352 k-points): 31 s on 4 vCPUs (Intel Xeon).", "Together these used 9.3 vCPU-hours.", "These runs were for 7 cuts of its faces together."]}}